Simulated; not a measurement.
{"material": "amorphous SiO₂/largely crystalline HfO₂ with an oxide layer of 75% Zr and 25% Ta", "family": "dipole layers between amorphous silica and largely crystalline hafnia", "design": {"dopant": "Zr", "codopant": "Ta", "share": 25}, "added_cations_1e14_per_cm2": {"Ta": 1.81, "Zr": 5.44}, "method": "Learned potentials made this structure. NEP89 quenched the two films, and PET-MAD relaxed them, and then, with every mass set to 25 u, melted the middle of the stack at 5000 K, held it at 3200 K for 4.5 ps, cooled it to 1400 K in 9 ps and then to 100 K, and relaxed it. r²SCAN at 500 eV (PAW, Γ point, dipole correction) then relaxed it for up to 12 steps, towards 0.12 eV/Å. Atoms tagged 0 stayed where the potentials put them, and those tagged 2 moved as one body. The undoped stacks' and crystalline oxides' values were calculated beforehand in the DFT code, with the same PAW files. A threshold shift is the vacuum step of a blank, which is the same stack with a layer of HfO₂, less this stack's.", "check_against_measurements": "This method missed its check: for six elements, differences between mean shifts were 0.32 V off, where 0.25 was allowed and predicting no change gives 0.44. That supports a large change's direction, and not its size. The other quantities are unchecked. No measured shift was compared for Zr.", "limits": "There is no silicon channel, gate metal or fixed charge, and the layer was put at the interface by hand. The potentials have no explicit long-range electrostatics. PET-MAD's energies favour large dipoles more than r²SCAN's do, so it probably exaggerates differences between layers. The slab's free faces can set its gap. The melt's height is fixed by an assumed volume for each oxide, which the added thickness mostly repeats.", "note": "This is one small glass. Its step scatters from glass to glass by 0.6 to 1.2 V, depending on the layer, so only the mean of many is a prediction. A state's shares are as the DFT code divides it among the atoms, and another division would give other shares.", "zero_of_the_shifts": "The blank only adds HfO₂ to HfO₂, which should shift nothing, yet its vacuum step lies 0.26 ± 0.05 V from that of the stack with no layer, for an unknown cause. So the zero of these shifts is unsure by about that much, and those from the blank were mostly more negative than the measured ones. This layer's mean shift is negative from the blank and positive from the stack with no layer, so the calculation doesn't show which way it moves a threshold.", "threshold_shift_of_all_cells_V": {"mean": -0.126, "standard_error": 0.059, "cells": 127, "mean_from_the_stack_with_no_layer": 0.139}, "r2SCAN": {"vacuum_step_hafnia_less_silica_eV": -1.96, "slab_gap_eV": 3.833, "highest_filled_state_shares": {"O": 0.96, "Si": 0.0, "Hf": 0.02, "Zr": 0.01, "Ta": 0.0}, "lowest_empty_state_shares": {"O": 0.43, "Si": 0.0, "Hf": 0.56, "Zr": 0.01, "Ta": 0.0}, "threshold_shift_V": 0.285, "largest_force_left_eV_per_angstrom": 0.084, "dopants": {"Ta": {"effective_coordination_number": 5.3, "oxygen_bond_angstrom": 1.959, "share_of_its_oxygens_on_Si": 0.18, "share_of_its_oxygens_on_Hf": 0.82}, "Zr": {"effective_coordination_number": 5.02, "oxygen_bond_angstrom": 2.058, "share_of_its_oxygens_on_Si": 0.26, "share_of_its_oxygens_on_Hf": 0.74}}, "Si_O_Si_bridges": 42, "oxygens_on_one_Si": 12, "O_O_bonds": 0}, "structure_from_the_learned_potentials": {"cell_angstrom": [10.5, 10.5, 29.0], "elements": "O O O Si O O O Si Si Si O O O O Si O O O O O O O O O O Si Si O O O Si Si O Si O O Si O O O Si Si Si O Si O O Si O O O O O O O O Si O Si O O Si Si O Si O Si Si O Si O O O Hf O O Hf O O Hf O O O Hf O O Hf Hf Hf O O Hf Hf O O O Hf Hf O O O O O O O Hf O Hf Hf Hf O O O O O O O Hf O O Hf O O Hf O Hf O O O Hf Hf O Hf O O O O O O O O Hf Hf O O O Zr O O Zr Ta Zr O O O O O O Zr O O O O Zr Zr O O O Ta", "tags": "1001110110101101100000101001101011100010000010100111001000101100001101112212211111121222211122112122221221111212122211112211211111112121122221211111111111111111111111111", "positions_angstrom": [[9.124, 6.266, 15.38], [8.244, 7.063, 5.071], [1.873, 1.411, 6.89], [2.068, 2.558, 11.29], [1.11, 6.345, 12.273], [2.474, 6.438, 10.084], [1.326, 9.439, 7.159], [7.371, 6.429, 10.928], [9.871, 2.587, 9.55], [7.905, 9.722, 8.366], [6.328, 4.39, 18.65], [9.821, 8.393, 6.349], [8.346, 9.796, 11.759], [1.86, 2.854, 12.866], [4.308, 3.884, 6.279], [5.079, 8.478, 13.963], [5.53, 3.384, 10.273], [9.495, 9.501, 8.696], [7.973, 9.884, 5.156], [5.726, 4.216, 5.556], [7.394, 2.097, 5.423], [3.8, 10.243, 7.384], [9.722, 1.244, 12.869], [7.485, 3.846, 7.472], [7.607, 5.989, 9.36], [7.238, 3.66, 5.86], [0.405, 1.994, 6.639], [0.682, 2.705, 10.473], [6.311, 5.443, 11.625], [1.698, 5.361, 7.626], [3.988, 7.317, 13.905], [2.68, 9.256, 8.007], [3.054, 3.58, 10.474], [1.92, 10.045, 10.974], [9.005, 1.426, 10.299], [7.784, 0.582, 7.485], [1.443, 4.853, 6.096], [3.001, 4.612, 5.585], [2.565, 0.983, 11.32], [8.394, 4.509, 5.081], [8.338, 4.94, 8.33], [3.43, 1.327, 7.28], [1.965, 6.646, 8.565], [0.536, 7.417, 8.622], [6.891, 9.448, 11.13], [4.382, 4.26, 7.883], [9.207, 4.051, 9.392], [0.031, 8.687, 7.752], [7.431, 8.528, 7.328], [2.374, 9.726, 9.486], [0.329, 10.146, 11.11], [5.41, 10.281, 15.926], [0.649, 3.451, 6.003], [0.347, 5.81, 5.292], [6.904, 9.928, 9.587], [4.195, 2.248, 6.192], [9.213, 5.822, 5.607], [9.158, 5.789, 7.234], [6.054, 3.859, 11.762], [9.852, 1.128, 5.759], [2.679, 7.905, 14.797], [9.48, 0.411, 11.492], [8.248, 0.815, 5.932], [3.086, 7.684, 7.946], [8.273, 8.459, 5.912], [10.147, 2.132, 8.035], [2.366, 7.057, 11.581], [4.211, 3.356, 9.319], [3.798, 1.894, 8.752], [1.276, 8.853, 15.044], [2.336, 8.696, 11.772], [6.645, 7.867, 11.035], [9.101, 1.019, 21.653], [5.178, 9.856, 22.354], [7.789, 6.219, 18.522], [3.904, 2.713, 23.552], [5.377, 6.176, 22.041], [6.437, 9.436, 20.315], [5.817, 2.678, 16.427], [1.38, 4.566, 19.552], [8.537, 2.645, 15.7], [9.413, 7.914, 21.163], [4.046, 1.039, 18.122], [2.797, 7.739, 23.298], [1.009, 9.787, 19.888], [1.009, 4.389, 21.859], [5.271, 2.643, 22.011], [7.731, 0.976, 23.19], [0.34, 6.385, 21.841], [4.206, 5.998, 14.846], [5.713, 2.276, 19.877], [8.04, 7.629, 16.394], [2.557, 4.392, 23.161], [3.358, 9.694, 23.747], [8.767, 3.69, 21.346], [4.932, 6.47, 19.746], [10.439, 2.587, 22.118], [2.5, 0.938, 19.451], [5.976, 8.125, 22.843], [6.826, 5.964, 23.539], [3.763, 4.296, 21.516], [6.291, 4.362, 21.634], [6.69, 0.419, 18.043], [8.691, 9.497, 23.152], [1.103, 8.334, 22.389], [10.333, 2.167, 17.815], [8.959, 9.962, 19.711], [7.868, 8.114, 19.593], [7.392, 0.906, 19.816], [7.952, 7.598, 22.713], [6.526, 8.176, 17.944], [9.1, 2.646, 23.671], [1.28, 5.498, 15.475], [1.426, 2.722, 23.724], [1.527, 6.148, 23.602], [1.081, 0.73, 22.183], [3.523, 9.482, 19.337], [8.367, 4.447, 19.463], [9.257, 8.093, 17.946], [10.266, 4.232, 17.911], [10.188, 9.826, 21.59], [3.831, 7.766, 21.64], [9.34, 0.512, 17.231], [2.06, 1.836, 14.54], [6.115, 0.033, 23.929], [4.806, 2.985, 18.217], [7.215, 6.795, 21.029], [0.625, 2.438, 19.906], [4.34, 4.94, 17.17], [0.046, 9.599, 18.094], [7.446, 0.846, 16.188], [6.918, 1.118, 14.184], [7.863, 4.29, 23.037], [6.49, 6.258, 16.169], [6.394, 0.915, 21.625], [1.969, 6.291, 20.629], [7.905, 9.417, 15.656], [6.625, 2.729, 23.52], [9.256, 6.022, 23.049], [3.781, 0.917, 21.676], [3.982, 6.004, 23.56], [2.806, 6.341, 16.417], [2.656, 1.112, 23.322], [10.05, 5.47, 20.073], [0.107, 8.178, 14.173], [2.097, 6.018, 18.261], [9.983, 6.43, 13.334], [4.102, 7.637, 17.512], [7.459, 3.12, 12.069], [4.923, 3.971, 15.114], [5.821, 6.135, 17.934], [8.531, 2.592, 13.609], [1.335, 0.801, 17.863], [3.276, 3.111, 15.451], [9.693, 4.303, 13.759], [3.87, 0.888, 13.902], [5.214, 3.661, 13.154], [8.696, 6.522, 11.865], [5.001, 9.692, 17.823], [0.652, 2.611, 15.899], [1.162, 8.581, 16.675], [8.489, 2.476, 18.897], [2.88, 3.128, 19.023], [10.151, 4.475, 15.776], [3.226, 7.46, 19.567], [5.786, 10.196, 12.036], [3.703, 6.733, 12.439], [1.486, 10.41, 14.746], [5.376, 10.415, 13.922]]}, "structure_after_r2SCAN": {"cell_angstrom": [10.5, 10.5, 29.0], "elements": "O O O Si O O O Si Si Si O O O O Si O O O O O O O O O O Si Si O O O Si Si O Si O O Si O O O Si Si Si O Si O O Si O O O O O O O O Si O Si O O Si Si O Si O Si Si O Si O O O Hf O O Hf O O Hf O O O Hf O O Hf Hf Hf O O Hf Hf O O O Hf Hf O O O O O O O Hf O Hf Hf Hf O O O O O O O Hf O O Hf O O Hf O Hf O O O Hf Hf O Hf O O O O O O O O Hf Hf O O O Zr O O Zr Ta Zr O O O O O O Zr O O O O Zr Zr O O O Ta", "tags": "1001110110101101100000101001101011100010000010100111001000101100001101112212211111121222211122112122221221111212122211112211211111112121122221211111111111111111111111111", "positions_angstrom": [[9.069, 6.285, 15.198], [8.244, 7.063, 5.071], [1.873, 1.411, 6.89], [2.046, 2.566, 11.268], [1.154, 6.308, 12.263], [2.482, 6.41, 10.068], [1.326, 9.439, 7.159], [7.38, 6.445, 10.869], [9.853, 2.582, 9.542], [7.905, 9.722, 8.366], [6.385, 4.272, 18.463], [9.821, 8.393, 6.349], [8.304, 9.783, 11.731], [1.869, 2.905, 12.841], [4.308, 3.884, 6.279], [5.136, 8.398, 13.923], [5.52, 3.42, 10.229], [9.495, 9.501, 8.696], [7.973, 9.884, 5.156], [5.726, 4.216, 5.556], [7.394, 2.097, 5.423], [3.8, 10.243, 7.384], [9.756, 1.202, 12.817], [7.485, 3.846, 7.472], [7.571, 5.994, 9.31], [7.238, 3.66, 5.86], [0.405, 1.994, 6.639], [0.658, 2.718, 10.469], [6.411, 5.42, 11.634], [1.698, 5.361, 7.626], [3.998, 7.288, 13.854], [2.68, 9.256, 8.007], [3.038, 3.575, 10.448], [1.9, 10.023, 10.963], [9.015, 1.385, 10.262], [7.784, 0.582, 7.485], [1.443, 4.853, 6.096], [3.001, 4.612, 5.585], [2.497, 0.978, 11.33], [8.394, 4.509, 5.081], [8.338, 4.94, 8.33], [3.43, 1.327, 7.28], [1.965, 6.646, 8.565], [0.536, 7.417, 8.622], [6.855, 9.428, 11.091], [4.382, 4.26, 7.883], [9.189, 4.051, 9.405], [0.031, 8.687, 7.752], [7.431, 8.528, 7.328], [2.377, 9.743, 9.478], [0.306, 10.061, 11.077], [5.362, 10.243, 15.837], [0.649, 3.451, 6.003], [0.347, 5.81, 5.292], [6.886, 9.932, 9.564], [4.195, 2.248, 6.192], [9.213, 5.822, 5.607], [9.158, 5.789, 7.234], [6.1, 3.845, 11.695], [9.852, 1.128, 5.759], [2.679, 7.905, 14.689], [9.473, 0.36, 11.45], [8.248, 0.815, 5.932], [3.086, 7.684, 7.946], [8.273, 8.459, 5.912], [10.147, 2.132, 8.035], [2.392, 7.034, 11.558], [4.196, 3.361, 9.3], [3.798, 1.894, 8.752], [1.291, 8.846, 14.953], [2.345, 8.673, 11.748], [6.603, 7.85, 10.988], [8.988, 1.006, 21.486], [5.065, 9.842, 22.187], [7.75, 6.184, 18.486], [3.791, 2.7, 23.384], [5.264, 6.163, 21.874], [6.255, 9.432, 20.018], [5.896, 2.632, 16.279], [1.607, 4.466, 19.642], [8.585, 2.537, 15.574], [9.303, 7.884, 20.994], [3.997, 0.971, 17.912], [2.684, 7.725, 23.131], [0.928, 9.689, 19.742], [0.896, 4.376, 21.691], [5.158, 2.63, 21.844], [7.618, 0.963, 23.022], [0.226, 6.372, 21.674], [4.14, 5.964, 14.801], [5.624, 2.225, 19.716], [7.92, 7.599, 16.18], [2.444, 4.379, 22.994], [3.245, 9.68, 23.579], [8.707, 3.729, 21.172], [4.834, 6.385, 19.596], [10.326, 2.574, 21.951], [2.493, 0.869, 19.276], [5.863, 8.111, 22.676], [6.713, 5.95, 23.372], [3.65, 4.283, 21.349], [6.178, 4.348, 21.467], [6.679, 0.364, 17.881], [8.578, 9.484, 22.985], [0.99, 8.32, 22.221], [10.216, 2.122, 17.576], [8.871, 9.922, 19.558], [7.769, 8.111, 19.409], [7.317, 0.896, 19.66], [7.839, 7.584, 22.546], [6.456, 8.053, 17.739], [8.987, 2.633, 23.504], [1.207, 5.539, 15.402], [1.313, 2.709, 23.556], [1.414, 6.134, 23.435], [0.968, 0.717, 22.016], [3.468, 9.476, 19.234], [8.51, 4.407, 19.198], [9.126, 8.098, 17.718], [9.825, 4.174, 17.618], [10.075, 9.813, 21.423], [3.718, 7.753, 21.473], [9.315, 0.418, 17.013], [2.104, 1.836, 14.474], [6.002, 0.02, 23.762], [4.806, 2.9, 18.021], [7.062, 6.868, 20.876], [0.554, 2.549, 19.768], [4.313, 4.856, 17.106], [-0.006, 9.533, 17.942], [7.42, 0.806, 16.041], [6.884, 1.098, 14.052], [7.75, 4.276, 22.87], [6.458, 6.053, 16.054], [6.281, 0.901, 21.458], [1.977, 6.283, 20.616], [7.789, 9.359, 15.41], [6.512, 2.715, 23.352], [9.143, 6.009, 22.882], [3.668, 0.903, 21.508], [3.869, 5.991, 23.393], [2.751, 6.32, 16.354], [2.543, 1.099, 23.155], [10.166, 5.432, 19.833], [0.114, 8.218, 14.06], [2.11, 5.887, 18.212], [9.979, 6.47, 13.226], [3.992, 7.636, 17.413], [7.469, 3.033, 11.924], [4.994, 3.995, 15.038], [5.817, 6.002, 17.849], [8.512, 2.534, 13.485], [1.23, 0.778, 17.771], [3.367, 3.053, 15.385], [9.595, 4.299, 13.619], [3.851, 0.834, 13.797], [5.283, 3.648, 13.1], [8.751, 6.608, 11.717], [4.98, 9.631, 17.748], [0.694, 2.665, 15.808], [1.158, 8.501, 16.577], [8.451, 2.339, 18.773], [2.925, 3.0, 18.943], [10.088, 4.468, 15.6], [3.144, 7.442, 19.436], [5.721, 10.151, 11.967], [3.746, 6.708, 12.379], [1.506, 10.416, 14.744], [5.36, 10.366, 13.861]]}, "run_times": ["melt and quench of 2 cells with the learned potential PET-MAD, 64 runs (169 atoms): 3,575 to 5,745 s each on 4 vCPUs (AMD EPYC).", "r²SCAN relaxation, 128 runs (169 atoms): 101 to 1,097 s each on 16 vCPUs (AMD EPYC, Intel Xeon).", "HSE06 single point, 4 runs (169 atoms): 649 to 826 s each on 16 vCPUs (AMD EPYC, Intel Xeon)."]}